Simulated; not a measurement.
{"material": "amorphous P₀.₈Al₀.₂O₂.₃ on GaN", "family": "amorphous insulators on GaN and silicon carbide", "design": {"channel": "GaN", "host": "P", "guest": "Al", "share": 0.2, "nitrogen": 0}, "what": "one periodic stack of amorphous P₀.₈Al₀.₂O₂.₃ and GaN(0001), with two interfaces", "formula": "Al7Ga120H18N120O92P29", "method": "Quenched from the melt with the learned potential PET-MAD, and partly relaxed in r²SCAN with the channel's inner planes held. The barriers use this stack's line-up, HSE06 edges for the channel, and dielectric-dependent PBE0 edges for the vibrating glass. The channel is two mirrored halves, whose backs are capped with hydrogen and face each other across a gap.", "check_against_measurements": {"summary": "Barriers for holes were compared with 18 photoemission values from three groups, mostly of simple oxides on GaN. A change of insulator within one group's values was 0.63 eV off, against 1.03 eV for predicting no change, but among the metal oxides alone it was hardly better than predicting no change. Barriers for electrons failed the same check (1.6 eV off, no better than no change), and oxynitrides, the interface's own dipole and the other properties are unchecked.", "properties": {"barrier for holes": {"bar": "missed, with an error in a change of 0.63 eV, where 0.5 was allowed and predicting no change gives 1.03", "least_change_taken_as_resolved": "0.65 eV"}}, "failed": {"barrier for electrons": "an error in a change of 1.63 eV, against a bar of 0.50 and 1.60 for predicting no change"}}, "known_limit": "Against 12 measured cases on GaN and SiC, ten of this method's conduction edges were within about 0.8 eV, as often high as low. MgO's was about 3 eV too low, and that of an oxide of Al and Ti 1.5 eV too high. So a change in the barrier for electrons between insulators was no better than predicting none.", "caveats": ["By our own rule, a cell is partly crystallised if its cations' strongest Bragg peak is over half a perfect crystal's. Glassy ones have 0.15 to 0.4 of it, and some lie between.", "The hybrid's gaps of these glasses can miss those of real films by about 2 eV either way. Silica's is 9.9 eV against a measured 8.9 (Afanas'ev and Stesmans, 2000), and MgO's barriers on GaN are 2.3 eV for holes and 0.1 for electrons, against a measured 1.2 and 2.8 (Supardan and colleagues, 2019)."], "quench_ps": 13.8, "partly_crystallised": false, "strongest_bragg_peak_of_the_cations": 0.232, "barriers_ev": {"electrons": 6.727, "holes": -0.429}, "r2scan_gap_at_one_k_point_ev": 0.055, "largest_force_left_ev_angstrom": 0.173, "structure_from_learned_potential": {"lattice_angstrom": [[9.567, 5.524, 0.0], [-9.567, 5.524, 0.0], [0.0, 0.0, 50.59]], "sites_fractional": [["Ga", 0.0056, 0.5001, 0.5538], ["Ga", 0.1638, 0.8312, 0.5534], ["Ga", 0.001, 0.0026, 0.5534], ["Ga", 0.1686, 0.3352, 0.5512], ["Ga", 0.3364, 0.6708, 0.553], ["Ga", 0.3347, 0.1685, 0.555], ["Ga", 0.5033, 0.5057, 0.5548], ["Ga", 0.6672, 0.8357, 0.5518], ["Ga", 0.5022, 0.0021, 0.5545], ["Ga", 0.6715, 0.3372, 0.554], ["Ga", 0.8305, 0.6709, 0.5538], ["Ga", 0.8295, 0.1636, 0.5542], ["N", 0.1679, 0.6674, 0.5413], ["N", 0.3332, 0.0002, 0.5433], ["N", 0.1691, 0.1666, 0.5415], ["N", 0.3367, 0.5042, 0.5415], ["N", 0.4989, 0.8357, 0.5409], ["N", 0.5017, 0.3363, 0.5433], ["N", 0.6649, 0.6682, 0.5405], ["N", 0.8365, 0.002, 0.541], ["N", 0.6666, 0.1694, 0.5415], ["N", 0.8393, 0.5059, 0.5426], ["N", 0.9993, 0.8354, 0.5421], ["N", 0.997, 0.329, 0.5418], ["Ga", 0.1668, 0.6666, 0.5027], ["Ga", 0.3338, 0.0001, 0.5036], ["Ga", 0.1672, 0.1659, 0.5027], ["Ga", 0.335, 0.5014, 0.5027], ["Ga", 0.4996, 0.8338, 0.5026], ["Ga", 0.5002, 0.3339, 0.5036], ["Ga", 0.6662, 0.6666, 0.5024], ["Ga", 0.8341, 0.0006, 0.5026], ["Ga", 0.6666, 0.1669, 0.503], ["Ga", 0.8342, 0.5009, 0.5033], ["Ga", 0.9996, 0.8334, 0.503], ["Ga", 0.9987, 0.3322, 0.5027], ["N", 0.0, 0.5, 0.4906], ["N", 0.1667, 0.8333, 0.4906], ["N", 0.0, 0.0, 0.4906], ["N", 0.1667, 0.3333, 0.4906], ["N", 0.3333, 0.6667, 0.4906], ["N", 0.3333, 0.1667, 0.4906], ["N", 0.5, 0.5, 0.4906], ["N", 0.6667, 0.8333, 0.4906], ["N", 0.5, 0.0, 0.4906], ["N", 0.6667, 0.3333, 0.4906], ["N", 0.8333, 0.6667, 0.4906], ["N", 0.8333, 0.1667, 0.4906], ["Ga", 0.0, 0.5, 0.4519], ["Ga", 0.1667, 0.8333, 0.4519], ["Ga", 0.0, 0.0, 0.4519], ["Ga", 0.1667, 0.3333, 0.4519], ["Ga", 0.3333, 0.6667, 0.4519], ["Ga", 0.3333, 0.1667, 0.4519], ["Ga", 0.5, 0.5, 0.4519], ["Ga", 0.6667, 0.8333, 0.4519], ["Ga", 0.5, 0.0, 0.4519], ["Ga", 0.6667, 0.3333, 0.4519], ["Ga", 0.8333, 0.6667, 0.4519], ["Ga", 0.8333, 0.1667, 0.4519], ["N", 0.1667, 0.6667, 0.4393], ["N", 0.3333, 1.0, 0.4393], ["N", 0.1667, 0.1667, 0.4393], ["N", 0.3333, 0.5, 0.4393], ["N", 0.5, 0.8333, 0.4393], ["N", 0.5, 0.3333, 0.4393], ["N", 0.6667, 0.6667, 0.4393], ["N", 0.8333, 1.0, 0.4393], ["N", 0.6667, 0.1667, 0.4393], ["N", 0.8333, 0.5, 0.4393], ["N", 0.0, 0.8333, 0.4393], ["N", 1.0, 0.3333, 0.4393], ["Ga", 0.1667, 0.6667, 0.4006], ["Ga", 0.3333, 1.0, 0.4006], ["Ga", 0.1667, 0.1667, 0.4006], ["Ga", 0.3333, 0.5, 0.4006], ["Ga", 0.5, 0.8333, 0.4006], ["Ga", 0.5, 0.3333, 0.4006], ["Ga", 0.6667, 0.6667, 0.4006], ["Ga", 0.8333, 1.0, 0.4006], ["Ga", 0.6667, 0.1667, 0.4006], ["Ga", 0.8333, 0.5, 0.4006], ["Ga", 0.0, 0.8333, 0.4006], ["Ga", 1.0, 0.3333, 0.4006], ["N", 0.0, 0.5, 0.3879], ["N", 0.1667, 0.8333, 0.3879], ["N", 0.0, 0.0, 0.3879], ["N", 0.1667, 0.3333, 0.3879], ["N", 0.3333, 0.6667, 0.3879], ["N", 0.3333, 0.1667, 0.3879], ["N", 0.5, 0.5, 0.3879], ["N", 0.6667, 0.8333, 0.3879], ["N", 0.5, 0.0, 0.3879], ["N", 0.6667, 0.3333, 0.3879], ["N", 0.8333, 0.6667, 0.3879], ["N", 0.8333, 0.1667, 0.3879], ["Ga", 0.0, 0.5, 0.3493], ["Ga", 0.1667, 0.8333, 0.3493], ["Ga", 0.0, 0.0, 0.3493], ["Ga", 0.1667, 0.3333, 0.3493], ["Ga", 0.3333, 0.6667, 0.3493], ["Ga", 0.3333, 0.1667, 0.3493], ["Ga", 0.5, 0.5, 0.3493], ["Ga", 0.6667, 0.8333, 0.3493], ["Ga", 0.5, 0.0, 0.3493], ["Ga", 0.6667, 0.3333, 0.3493], ["Ga", 0.8333, 0.6667, 0.3493], ["Ga", 0.8333, 0.1667, 0.3493], ["N", 0.1667, 0.6667, 0.3366], ["N", 0.3333, 1.0, 0.3366], ["N", 0.1667, 0.1667, 0.3366], ["N", 0.3333, 0.5, 0.3366], ["N", 0.5, 0.8333, 0.3366], ["N", 0.5, 0.3333, 0.3366], ["N", 0.6667, 0.6667, 0.3366], ["N", 0.8333, 1.0, 0.3366], ["N", 0.6667, 0.1667, 0.3366], ["N", 0.8333, 0.5, 0.3366], ["N", 0.0, 0.8333, 0.3366], ["N", 1.0, 0.3333, 0.3366], ["H", 0.3333, 1.0, 0.3164], ["H", 0.1667, 0.1667, 0.3164], ["H", 0.3333, 0.5, 0.3164], ["H", 0.5, 0.8333, 0.3164], ["H", 0.6667, 0.6667, 0.3164], ["H", 0.6667, 0.1667, 0.3164], ["H", 0.8333, 0.5, 0.3164], ["H", 0.0, 0.8333, 0.3164], ["H", 1.0, 0.3333, 0.3164], ["Ga", 0.0031, 0.5012, 0.9994], ["Ga", 0.1664, 0.8286, 0.0018], ["Ga", 0.003, 0.9969, 0.9993], ["Ga", 0.169, 0.3322, 0.0056], ["Ga", 0.3323, 0.6679, 0.0002], ["Ga", 0.3308, 0.169, 0.9985], ["Ga", 0.5076, 0.5001, 0.9986], ["Ga", 0.6613, 0.8303, 0.0008], ["Ga", 0.5044, 0.0031, 1.0], ["Ga", 0.6667, 0.328, 0.0005], ["Ga", 0.8338, 0.6629, 0.0003], ["Ga", 0.8321, 0.166, 0.001], ["N", 0.1664, 0.6627, 0.0147], ["N", 0.3339, 0.0028, 0.011], ["N", 0.1643, 0.164, 0.0137], ["N", 0.3393, 0.5003, 0.0109], ["N", 0.497, 0.8337, 0.0131], ["N", 0.4994, 0.3314, 0.0117], ["N", 0.6682, 0.6659, 0.0127], ["N", 0.834, 0.997, 0.0108], ["N", 0.6677, 0.1654, 0.0147], ["N", 0.834, 0.4964, 0.0121], ["N", 0.9982, 0.8296, 0.0127], ["N", 0.0021, 0.3334, 0.0124], ["Ga", 0.1665, 0.6659, 0.0521], ["Ga", 0.3341, 0.0009, 0.0507], ["Ga", 0.1665, 0.1648, 0.0522], ["Ga", 0.336, 0.5019, 0.0515], ["Ga", 0.4994, 0.834, 0.0515], ["Ga", 0.4999, 0.3328, 0.0508], ["Ga", 0.667, 0.6664, 0.0513], ["Ga", 0.8336, 0.9994, 0.0508], ["Ga", 0.6663, 0.1665, 0.0522], ["Ga", 0.8336, 0.4994, 0.0511], ["Ga", 0.9995, 0.8325, 0.0514], ["Ga", 0.9991, 0.3339, 0.0519], ["N", 0.0, 0.5, 0.064], ["N", 0.1667, 0.8333, 0.064], ["N", 0.0, 0.0, 0.064], ["N", 0.1667, 0.3333, 0.064], ["N", 0.3333, 0.6667, 0.064], ["N", 0.3333, 0.1667, 0.064], ["N", 0.5, 0.5, 0.064], ["N", 0.6667, 0.8333, 0.064], ["N", 0.5, 0.0, 0.064], ["N", 0.6667, 0.3333, 0.064], ["N", 0.8333, 0.6667, 0.064], ["N", 0.8333, 0.1667, 0.064], ["Ga", 0.0, 0.5, 0.1027], ["Ga", 0.1667, 0.8333, 0.1027], ["Ga", 0.0, 0.0, 0.1027], ["Ga", 0.1667, 0.3333, 0.1027], ["Ga", 0.3333, 0.6667, 0.1027], ["Ga", 0.3333, 0.1667, 0.1027], ["Ga", 0.5, 0.5, 0.1027], ["Ga", 0.6667, 0.8333, 0.1027], ["Ga", 0.5, 0.0, 0.1027], ["Ga", 0.6667, 0.3333, 0.1027], ["Ga", 0.8333, 0.6667, 0.1027], ["Ga", 0.8333, 0.1667, 0.1027], ["N", 0.1667, 0.6667, 0.1153], ["N", 0.3333, 1.0, 0.1153], ["N", 0.1667, 0.1667, 0.1153], ["N", 0.3333, 0.5, 0.1153], ["N", 0.5, 0.8333, 0.1153], ["N", 0.5, 0.3333, 0.1153], ["N", 0.6667, 0.6667, 0.1153], ["N", 0.8333, 1.0, 0.1153], ["N", 0.6667, 0.1667, 0.1153], ["N", 0.8333, 0.5, 0.1153], ["N", 0.0, 0.8333, 0.1153], ["N", 1.0, 0.3333, 0.1153], ["Ga", 0.1667, 0.6667, 0.154], ["Ga", 0.3333, 1.0, 0.154], ["Ga", 0.1667, 0.1667, 0.154], ["Ga", 0.3333, 0.5, 0.154], ["Ga", 0.5, 0.8333, 0.154], ["Ga", 0.5, 0.3333, 0.154], ["Ga", 0.6667, 0.6667, 0.154], ["Ga", 0.8333, 1.0, 0.154], ["Ga", 0.6667, 0.1667, 0.154], ["Ga", 0.8333, 0.5, 0.154], ["Ga", 0.0, 0.8333, 0.154], ["Ga", 1.0, 0.3333, 0.154], ["N", 0.0, 0.5, 0.1667], ["N", 0.1667, 0.8333, 0.1667], ["N", 0.0, 0.0, 0.1667], ["N", 0.1667, 0.3333, 0.1667], ["N", 0.3333, 0.6667, 0.1667], ["N", 0.3333, 0.1667, 0.1667], ["N", 0.5, 0.5, 0.1667], ["N", 0.6667, 0.8333, 0.1667], ["N", 0.5, 0.0, 0.1667], ["N", 0.6667, 0.3333, 0.1667], ["N", 0.8333, 0.6667, 0.1667], ["N", 0.8333, 0.1667, 0.1667], ["Ga", 0.0, 0.5, 0.2054], ["Ga", 0.1667, 0.8333, 0.2054], ["Ga", 0.0, 0.0, 0.2054], ["Ga", 0.1667, 0.3333, 0.2054], ["Ga", 0.3333, 0.6667, 0.2054], ["Ga", 0.3333, 0.1667, 0.2054], ["Ga", 0.5, 0.5, 0.2054], ["Ga", 0.6667, 0.8333, 0.2054], ["Ga", 0.5, 0.0, 0.2054], ["Ga", 0.6667, 0.3333, 0.2054], ["Ga", 0.8333, 0.6667, 0.2054], ["Ga", 0.8333, 0.1667, 0.2054], ["N", 0.1667, 0.6667, 0.218], ["N", 0.3333, 1.0, 0.218], ["N", 0.1667, 0.1667, 0.218], ["N", 0.3333, 0.5, 0.218], ["N", 0.5, 0.8333, 0.218], ["N", 0.5, 0.3333, 0.218], ["N", 0.6667, 0.6667, 0.218], ["N", 0.8333, 1.0, 0.218], ["N", 0.6667, 0.1667, 0.218], ["N", 0.8333, 0.5, 0.218], ["N", 0.0, 0.8333, 0.218], ["N", 1.0, 0.3333, 0.218], ["H", 0.3333, 1.0, 0.2382], ["H", 0.1667, 0.1667, 0.2382], ["H", 0.3333, 0.5, 0.2382], ["H", 0.5, 0.8333, 0.2382], ["H", 0.6667, 0.6667, 0.2382], ["H", 0.6667, 0.1667, 0.2382], ["H", 0.8333, 0.5, 0.2382], ["H", 0.0, 0.8333, 0.2382], ["H", 1.0, 0.3333, 0.2382], ["O", 0.8209, 0.1959, 0.9658], ["P", 0.1953, 0.5728, 0.6056], ["O", 0.2361, 0.6208, 0.7729], ["O", 0.17, 0.7895, 0.807], ["O", 0.1118, 0.0195, 0.7227], ["O", 0.626, 0.9565, 0.8882], ["O", 0.1801, 0.6927, 0.9249], ["P", 0.7411, 0.2674, 0.761], ["O", 0.9228, 0.1733, 0.8929], ["O", 0.295, 0.6562, 0.9646], ["P", 0.8763, 0.6237, 0.691], ["O", 0.5072, 0.7624, 0.9206], ["P", 0.2972, 0.9232, 0.8169], ["O", 0.2251, 0.4753, 0.6254], ["O", 0.3307, 0.3171, 0.6283], ["O", 0.7449, 0.3402, 0.7894], ["O", 0.6612, 0.7103, 0.6291], ["O", 0.9973, 0.6382, 0.6761], ["P", 0.6485, 0.2861, 0.856], ["P", 0.7776, 0.8228, 0.7018], ["P", 0.7719, 0.503, 0.8963], ["O", 0.2757, 0.6264, 0.8336], ["O", 0.3442, 0.4806, 0.7945], ["P", 0.9378, 0.7992, 0.889], ["O", 0.1048, 0.2708, 0.7981], ["P", 0.1757, 0.0842, 0.9463], ["O", 0.5348, 0.0027, 0.5908], ["O", 0.684, 0.6996, 0.9302], ["O", 0.0297, 0.7906, 0.9098], ["O", 0.8686, 0.7636, 0.8055], ["O", 0.7315, 0.5115, 0.6861], ["O", 0.5461, 0.4951, 0.9619], ["Al", 0.6279, 0.6615, 0.7513], ["O", 0.6897, 0.1788, 0.9246], ["O", 0.3065, 0.2348, 0.7796], ["O", 0.879, 0.9974, 0.7984], ["Al", 0.7332, 0.8746, 0.645], ["O", 0.8554, 0.2216, 0.8139], ["P", 0.0464, 0.7103, 0.6128], ["O", 0.0334, 0.5256, 0.963], ["O", 0.8025, 0.6527, 0.8854], ["O", 0.0023, 0.1266, 0.7539], ["O", 0.2248, 0.3969, 0.756], ["O", 0.9152, 0.9724, 0.6376], ["O", 0.1454, 0.6492, 0.6245], ["O", 0.5133, 0.2203, 0.8432], ["O", 0.249, 0.9609, 0.8817], ["O", 0.811, 0.6352, 0.9633], ["P", 0.8517, 0.5618, 0.7485], ["P", 0.6804, 0.5766, 0.9463], ["Al", 0.0992, 0.6319, 0.7907], ["O", 0.6993, 0.5126, 0.6228], ["O", 0.5418, 0.804, 0.8348], ["O", 0.799, 0.1267, 0.5903], ["P", 0.6815, 0.1744, 0.9541], ["O", 0.0009, 0.777, 0.6317], ["Al", 0.2235, 0.8705, 0.9131], ["O", 0.7176, 0.8669, 0.6786], ["O", 0.9889, 0.4834, 0.8093], ["O", 0.1359, 0.7974, 0.5894], ["O", 0.8955, 0.9067, 0.8945], ["O", 0.3386, 0.1608, 0.592], ["O", 0.243, 0.0042, 0.9356], ["O", 0.0137, 0.8344, 0.8612], ["O", 0.1723, 0.0601, 0.6302], ["P", 0.3975, 0.7557, 0.8434], ["O", 0.406, 0.9161, 0.9114], ["O", 0.3291, 0.6687, 0.591], ["P", 0.4833, 0.8536, 0.8982], ["O", 0.0721, 0.2145, 0.6235], ["O", 0.1274, 0.0944, 0.8683], ["O", 0.6597, 0.8648, 0.5873], ["O", 0.7025, 0.3488, 0.5899], ["Al", 0.7543, 0.1321, 0.896], ["O", 0.6598, 0.7086, 0.7174], ["P", 0.8479, 0.3532, 0.8125], ["O", 0.3978, 0.0165, 0.7978], ["P", 0.7845, 0.4373, 0.6138], ["O", 0.233, 0.3414, 0.5858], ["O", 0.288, 0.2034, 0.9643], ["O", 0.1609, 0.7879, 0.9669], ["O", 0.0469, 0.992, 0.9643], ["O", 0.7942, 0.7055, 0.5885], ["O", 0.8758, 0.7764, 0.6888], ["P", 0.6638, 0.9946, 0.6], ["O", 0.7793, 0.3834, 0.837], ["O", 0.5565, 0.0342, 0.9645], ["O", 0.8045, 0.406, 0.7423], ["O", 0.3933, 0.7454, 0.877], ["O", 0.5875, 0.7681, 0.9672], ["O", 0.2209, 0.9985, 0.8332], ["P", 0.035, 0.0519, 0.6198], ["O", 0.9223, 0.5709, 0.5994], ["P", 0.0002, 0.0058, 0.74], ["P", 0.318, 0.5464, 0.7688], ["O", 0.6564, 0.4076, 0.8764], ["O", 0.7025, 0.7933, 0.7741], ["O", 0.1274, 0.143, 0.924], ["O", 0.8257, 0.3745, 0.6343], ["O", 0.8912, 0.4846, 0.9005], ["O", 0.6667, 0.9739, 0.6297], ["O", 0.6592, 0.295, 0.9644], ["O", 0.3603, 0.8813, 0.8413], ["P", 0.1658, 0.6627, 0.9541], ["O", 0.0151, 0.019, 0.5908], ["O", 0.4342, 0.1586, 0.6386], ["O", 0.7533, 0.9566, 0.9354], ["O", 0.6822, 0.4844, 0.923], ["O", 0.9174, 0.6407, 0.7223], ["O", 0.9479, 0.8832, 0.7611], ["P", 0.3339, 0.1681, 0.622], ["O", 0.9706, 0.6209, 0.7679], ["O", 0.7013, 0.2079, 0.8718], ["O", 0.86, 0.2366, 0.7629], ["O", 0.7226, 0.5705, 0.7553], ["O", 0.5356, 0.5387, 0.5916], ["O", 0.6042, 0.1621, 0.7519], ["Al", 0.9329, 0.1637, 0.7855], ["P", 0.2403, 0.3182, 0.7834], ["P", 0.672, 0.622, 0.6076], ["O", 0.4517, 0.6258, 0.7532], ["P", 0.1623, 0.9817, 0.8613], ["O", 0.8596, 0.9516, 0.7196], ["P", 0.6397, 0.8134, 0.9389], ["P", 0.2171, 0.3386, 0.6151], ["O", 0.0809, 0.4744, 0.587], ["P", 0.8469, 0.8556, 0.7877], ["Al", 0.0177, 0.0941, 0.8952]]}, "structure_after_r2scan": {"lattice_angstrom": [[9.567, 5.524, 0.0], [-9.567, 5.524, 0.0], [0.0, 0.0, 50.59]], "sites_fractional": [["Ga", 0.0068, 0.5011, 0.5542], ["Ga", 0.1614, 0.8287, 0.5537], ["Ga", 0.0007, 0.0029, 0.5542], ["Ga", 0.1689, 0.3351, 0.5515], ["Ga", 0.3359, 0.6706, 0.5535], ["Ga", 0.3345, 0.1686, 0.5556], ["Ga", 0.5031, 0.506, 0.5556], ["Ga", 0.6674, 0.836, 0.5523], ["Ga", 0.5019, 0.0019, 0.5549], ["Ga", 0.6712, 0.3376, 0.5548], ["Ga", 0.8304, 0.6709, 0.5549], ["Ga", 0.8295, 0.164, 0.5545], ["N", 0.1689, 0.667, 0.5409], ["N", 0.3318, 0.999, 0.5437], ["N", 0.1689, 0.1665, 0.5417], ["N", 0.3372, 0.5045, 0.5417], ["N", 0.4987, 0.8355, 0.5411], ["N", 0.5014, 0.3367, 0.5434], ["N", 0.6656, 0.6686, 0.5409], ["N", 0.8368, 0.0026, 0.5411], ["N", 0.6663, 0.17, 0.5417], ["N", 0.8403, 0.5067, 0.5431], ["N", 0.998, 0.8356, 0.5423], ["N", 0.9975, 0.3296, 0.5419], ["Ga", 0.1671, 0.6666, 0.5027], ["Ga", 0.3336, 1.0, 0.5038], ["Ga", 0.167, 0.1657, 0.503], ["Ga", 0.3352, 0.5016, 0.5029], ["Ga", 0.4995, 0.8337, 0.5028], ["Ga", 0.5001, 0.334, 0.5039], ["Ga", 0.6663, 0.6666, 0.5028], ["Ga", 0.8343, 0.0007, 0.5028], ["Ga", 0.6665, 0.167, 0.5032], ["Ga", 0.8345, 0.5013, 0.5036], ["Ga", 0.9991, 0.8335, 0.5033], ["Ga", 0.9987, 0.3323, 0.5029], ["N", 0.0, 0.5, 0.4906], ["N", 0.1667, 0.8333, 0.4906], ["N", 0.0, 0.0, 0.4906], ["N", 0.1667, 0.3333, 0.4906], ["N", 0.3333, 0.6667, 0.4906], ["N", 0.3333, 0.1667, 0.4906], ["N", 0.5, 0.5, 0.4906], ["N", 0.6667, 0.8333, 0.4906], ["N", 0.5, 0.0, 0.4906], ["N", 0.6667, 0.3333, 0.4906], ["N", 0.8333, 0.6667, 0.4906], ["N", 0.8333, 0.1667, 0.4906], ["Ga", 0.0, 0.5, 0.4519], ["Ga", 0.1667, 0.8333, 0.4519], ["Ga", 0.0, 0.0, 0.4519], ["Ga", 0.1667, 0.3333, 0.4519], ["Ga", 0.3333, 0.6667, 0.4519], ["Ga", 0.3333, 0.1667, 0.4519], ["Ga", 0.5, 0.5, 0.4519], ["Ga", 0.6667, 0.8333, 0.4519], ["Ga", 0.5, 0.0, 0.4519], ["Ga", 0.6667, 0.3333, 0.4519], ["Ga", 0.8333, 0.6667, 0.4519], ["Ga", 0.8333, 0.1667, 0.4519], ["N", 0.1667, 0.6667, 0.4393], ["N", 0.3333, 1.0, 0.4393], ["N", 0.1667, 0.1667, 0.4393], ["N", 0.3333, 0.5, 0.4393], ["N", 0.5, 0.8333, 0.4393], ["N", 0.5, 0.3333, 0.4393], ["N", 0.6667, 0.6667, 0.4393], ["N", 0.8333, 1.0, 0.4393], ["N", 0.6667, 0.1667, 0.4393], ["N", 0.8333, 0.5, 0.4393], ["N", 0.0, 0.8333, 0.4393], ["N", 1.0, 0.3333, 0.4393], ["Ga", 0.1667, 0.6667, 0.4006], ["Ga", 0.3333, 1.0, 0.4006], ["Ga", 0.1667, 0.1667, 0.4006], ["Ga", 0.3333, 0.5, 0.4006], ["Ga", 0.5, 0.8333, 0.4006], ["Ga", 0.5, 0.3333, 0.4006], ["Ga", 0.6667, 0.6667, 0.4006], ["Ga", 0.8333, 1.0, 0.4006], ["Ga", 0.6667, 0.1667, 0.4006], ["Ga", 0.8333, 0.5, 0.4006], ["Ga", 0.0, 0.8333, 0.4006], ["Ga", 1.0, 0.3333, 0.4006], ["N", 0.0, 0.5, 0.3879], ["N", 0.1667, 0.8333, 0.3879], ["N", 0.0, 0.0, 0.3879], ["N", 0.1667, 0.3333, 0.3879], ["N", 0.3333, 0.6667, 0.3879], ["N", 0.3333, 0.1667, 0.3879], ["N", 0.5, 0.5, 0.3879], ["N", 0.6667, 0.8333, 0.3879], ["N", 0.5, 0.0, 0.3879], ["N", 0.6667, 0.3333, 0.3879], ["N", 0.8333, 0.6667, 0.3879], ["N", 0.8333, 0.1667, 0.3879], ["Ga", 0.0, 0.5, 0.3493], ["Ga", 0.1667, 0.8333, 0.3493], ["Ga", 0.0, 0.0, 0.3493], ["Ga", 0.1667, 0.3333, 0.3493], ["Ga", 0.3333, 0.6667, 0.3493], ["Ga", 0.3333, 0.1667, 0.3493], ["Ga", 0.5, 0.5, 0.3493], ["Ga", 0.6667, 0.8333, 0.3493], ["Ga", 0.5, 0.0, 0.3493], ["Ga", 0.6667, 0.3333, 0.3493], ["Ga", 0.8333, 0.6667, 0.3493], ["Ga", 0.8333, 0.1667, 0.3493], ["N", 0.1667, 0.6667, 0.3366], ["N", 0.3333, 1.0, 0.3366], ["N", 0.1667, 0.1667, 0.3366], ["N", 0.3333, 0.5, 0.3366], ["N", 0.5, 0.8333, 0.3366], ["N", 0.5, 0.3333, 0.3366], ["N", 0.6667, 0.6667, 0.3366], ["N", 0.8333, 1.0, 0.3366], ["N", 0.6667, 0.1667, 0.3366], ["N", 0.8333, 0.5, 0.3366], ["N", 0.0, 0.8333, 0.3366], ["N", 1.0, 0.3333, 0.3366], ["H", 0.3333, 1.0, 0.3164], ["H", 0.1667, 0.1667, 0.3164], ["H", 0.3333, 0.5, 0.3164], ["H", 0.5, 0.8333, 0.3164], ["H", 0.6667, 0.6667, 0.3164], ["H", 0.6667, 0.1667, 0.3164], ["H", 0.8333, 0.5, 0.3164], ["H", 0.0, 0.8333, 0.3164], ["H", 1.0, 0.3333, 0.3164], ["Ga", 0.0056, 0.5009, 0.9992], ["Ga", 0.164, 0.8275, 0.0014], ["Ga", 0.004, 0.998, 0.9991], ["Ga", 0.1694, 0.3329, 0.0051], ["Ga", 0.3344, 0.6719, 0.0006], ["Ga", 0.3315, 0.1694, 0.998], ["Ga", 0.5076, 0.5012, 0.9984], ["Ga", 0.6629, 0.8309, 0.001], ["Ga", 0.5057, 0.0033, 0.9994], ["Ga", 0.6677, 0.3287, 0.0], ["Ga", 0.8346, 0.6636, 1.0], ["Ga", 0.8324, 0.1666, 0.0009], ["N", 0.167, 0.6634, 0.015], ["N", 0.3337, 0.0017, 0.0104], ["N", 0.1659, 0.1654, 0.0137], ["N", 0.3393, 0.5021, 0.0108], ["N", 0.4999, 0.8361, 0.0135], ["N", 0.5001, 0.332, 0.0116], ["N", 0.6688, 0.6659, 0.0129], ["N", 0.8352, 0.9982, 0.011], ["N", 0.6679, 0.1661, 0.0147], ["N", 0.8361, 0.4971, 0.0118], ["N", 0.9977, 0.8306, 0.0129], ["N", 0.0026, 0.333, 0.0127], ["Ga", 0.1664, 0.666, 0.0521], ["Ga", 0.334, 0.0006, 0.0503], ["Ga", 0.1665, 0.165, 0.052], ["Ga", 0.3359, 0.5021, 0.0512], ["Ga", 0.4998, 0.8345, 0.0515], ["Ga", 0.5, 0.3329, 0.0506], ["Ga", 0.6672, 0.6664, 0.0512], ["Ga", 0.8337, 0.9996, 0.0507], ["Ga", 0.6662, 0.1665, 0.052], ["Ga", 0.8339, 0.4996, 0.0508], ["Ga", 0.9991, 0.8325, 0.0513], ["Ga", 0.9991, 0.3338, 0.0517], ["N", 0.0, 0.5, 0.064], ["N", 0.1667, 0.8333, 0.064], ["N", 0.0, 0.0, 0.064], ["N", 0.1667, 0.3333, 0.064], ["N", 0.3333, 0.6667, 0.064], ["N", 0.3333, 0.1667, 0.064], ["N", 0.5, 0.5, 0.064], ["N", 0.6667, 0.8333, 0.064], ["N", 0.5, 0.0, 0.064], ["N", 0.6667, 0.3333, 0.064], ["N", 0.8333, 0.6667, 0.064], ["N", 0.8333, 0.1667, 0.064], ["Ga", 0.0, 0.5, 0.1027], ["Ga", 0.1667, 0.8333, 0.1027], ["Ga", 0.0, 0.0, 0.1027], ["Ga", 0.1667, 0.3333, 0.1027], ["Ga", 0.3333, 0.6667, 0.1027], ["Ga", 0.3333, 0.1667, 0.1027], ["Ga", 0.5, 0.5, 0.1027], ["Ga", 0.6667, 0.8333, 0.1027], ["Ga", 0.5, 0.0, 0.1027], ["Ga", 0.6667, 0.3333, 0.1027], ["Ga", 0.8333, 0.6667, 0.1027], ["Ga", 0.8333, 0.1667, 0.1027], ["N", 0.1667, 0.6667, 0.1153], ["N", 0.3333, 1.0, 0.1153], ["N", 0.1667, 0.1667, 0.1153], ["N", 0.3333, 0.5, 0.1153], ["N", 0.5, 0.8333, 0.1153], ["N", 0.5, 0.3333, 0.1153], ["N", 0.6667, 0.6667, 0.1153], ["N", 0.8333, 1.0, 0.1153], ["N", 0.6667, 0.1667, 0.1153], ["N", 0.8333, 0.5, 0.1153], ["N", 0.0, 0.8333, 0.1153], ["N", 1.0, 0.3333, 0.1153], ["Ga", 0.1667, 0.6667, 0.154], ["Ga", 0.3333, 1.0, 0.154], ["Ga", 0.1667, 0.1667, 0.154], ["Ga", 0.3333, 0.5, 0.154], ["Ga", 0.5, 0.8333, 0.154], ["Ga", 0.5, 0.3333, 0.154], ["Ga", 0.6667, 0.6667, 0.154], ["Ga", 0.8333, 1.0, 0.154], ["Ga", 0.6667, 0.1667, 0.154], ["Ga", 0.8333, 0.5, 0.154], ["Ga", 0.0, 0.8333, 0.154], ["Ga", 1.0, 0.3333, 0.154], ["N", 0.0, 0.5, 0.1667], ["N", 0.1667, 0.8333, 0.1667], ["N", 0.0, 0.0, 0.1667], ["N", 0.1667, 0.3333, 0.1667], ["N", 0.3333, 0.6667, 0.1667], ["N", 0.3333, 0.1667, 0.1667], ["N", 0.5, 0.5, 0.1667], ["N", 0.6667, 0.8333, 0.1667], ["N", 0.5, 0.0, 0.1667], ["N", 0.6667, 0.3333, 0.1667], ["N", 0.8333, 0.6667, 0.1667], ["N", 0.8333, 0.1667, 0.1667], ["Ga", 0.0, 0.5, 0.2054], ["Ga", 0.1667, 0.8333, 0.2054], ["Ga", 0.0, 0.0, 0.2054], ["Ga", 0.1667, 0.3333, 0.2054], ["Ga", 0.3333, 0.6667, 0.2054], ["Ga", 0.3333, 0.1667, 0.2054], ["Ga", 0.5, 0.5, 0.2054], ["Ga", 0.6667, 0.8333, 0.2054], ["Ga", 0.5, 0.0, 0.2054], ["Ga", 0.6667, 0.3333, 0.2054], ["Ga", 0.8333, 0.6667, 0.2054], ["Ga", 0.8333, 0.1667, 0.2054], ["N", 0.1667, 0.6667, 0.218], ["N", 0.3333, 1.0, 0.218], ["N", 0.1667, 0.1667, 0.218], ["N", 0.3333, 0.5, 0.218], ["N", 0.5, 0.8333, 0.218], ["N", 0.5, 0.3333, 0.218], ["N", 0.6667, 0.6667, 0.218], ["N", 0.8333, 1.0, 0.218], ["N", 0.6667, 0.1667, 0.218], ["N", 0.8333, 0.5, 0.218], ["N", 0.0, 0.8333, 0.218], ["N", 1.0, 0.3333, 0.218], ["H", 0.3333, 1.0, 0.2382], ["H", 0.1667, 0.1667, 0.2382], ["H", 0.3333, 0.5, 0.2382], ["H", 0.5, 0.8333, 0.2382], ["H", 0.6667, 0.6667, 0.2382], ["H", 0.6667, 0.1667, 0.2382], ["H", 0.8333, 0.5, 0.2382], ["H", 0.0, 0.8333, 0.2382], ["H", 1.0, 0.3333, 0.2382], ["O", 0.8236, 0.1996, 0.966], ["P", 0.1913, 0.5738, 0.6062], ["O", 0.2158, 0.6046, 0.7714], ["O", 0.162, 0.7751, 0.8049], ["O", 0.1065, 0.0142, 0.7303], ["O", 0.6259, 0.9626, 0.8879], ["O", 0.1793, 0.6933, 0.9255], ["P", 0.7044, 0.2568, 0.7591], ["O", 0.928, 0.1718, 0.8942], ["O", 0.3064, 0.6923, 0.9657], ["P", 0.8116, 0.6047, 0.6882], ["O", 0.5132, 0.7723, 0.9215], ["P", 0.2887, 0.9022, 0.8167], ["O", 0.2205, 0.475, 0.6259], ["O", 0.3293, 0.3195, 0.6285], ["O", 0.7162, 0.338, 0.7871], ["O", 0.6607, 0.7134, 0.6297], ["O", 0.898, 0.5979, 0.6668], ["P", 0.6473, 0.2822, 0.857], ["P", 0.766, 0.8376, 0.703], ["P", 0.7681, 0.4994, 0.8973], ["O", 0.2336, 0.5872, 0.843], ["O", 0.3165, 0.4728, 0.7973], ["P", 0.9376, 0.7958, 0.8893], ["O", 0.0675, 0.2703, 0.7996], ["P", 0.1759, 0.0784, 0.9461], ["O", 0.5341, 0.0022, 0.591], ["O", 0.6827, 0.7002, 0.9304], ["O", 0.0293, 0.7898, 0.9104], ["O", 0.8869, 0.7952, 0.8083], ["O", 0.6593, 0.5173, 0.6904], ["O", 0.5386, 0.4955, 0.9619], ["Al", 0.6149, 0.6555, 0.7527], ["O", 0.6932, 0.1788, 0.9242], ["O", 0.2662, 0.2157, 0.7895], ["O", 0.8286, 0.9856, 0.7976], ["Al", 0.7299, 0.8771, 0.6462], ["O", 0.8245, 0.2214, 0.8132], ["P", 0.0394, 0.704, 0.6146], ["O", 0.0516, 0.5131, 0.9636], ["O", 0.8013, 0.6492, 0.8863], ["O", 0.9836, 0.1258, 0.7563], ["O", 0.2104, 0.3781, 0.7582], ["O", 0.9121, 0.9719, 0.6381], ["O", 0.1452, 0.6499, 0.6261], ["O", 0.5029, 0.1924, 0.8496], ["O", 0.2475, 0.9591, 0.8818], ["O", 0.8021, 0.6287, 0.9637], ["P", 0.8351, 0.5512, 0.7438], ["P", 0.6735, 0.5743, 0.9462], ["Al", 0.0779, 0.6247, 0.7861], ["O", 0.6803, 0.504, 0.6247], ["O", 0.4993, 0.7517, 0.834], ["O", 0.7986, 0.1289, 0.5905], ["P", 0.6845, 0.176, 0.9536], ["O", 0.0198, 0.7981, 0.6313], ["Al", 0.2229, 0.8693, 0.9127], ["O", 0.7018, 0.8755, 0.6794], ["O", 0.9603, 0.4833, 0.8059], ["O", 0.1122, 0.7653, 0.5879], ["O", 0.8963, 0.9042, 0.8945], ["O", 0.3327, 0.1601, 0.5923], ["O", 0.2423, 0.9931, 0.9379], ["O", 0.0125, 0.8259, 0.8616], ["O", 0.1723, 0.064, 0.631], ["P", 0.3658, 0.7201, 0.846], ["O", 0.407, 0.9197, 0.9121], ["O", 0.3245, 0.6688, 0.5914], ["P", 0.485, 0.8587, 0.8985], ["O", 0.0692, 0.2137, 0.6237], ["O", 0.1259, 0.0874, 0.8667], ["O", 0.6619, 0.8669, 0.5876], ["O", 0.6925, 0.3538, 0.5904], ["Al", 0.7617, 0.1369, 0.8951], ["O", 0.6539, 0.7414, 0.7219], ["P", 0.8199, 0.3533, 0.8101], ["O", 0.4024, 0.9976, 0.7999], ["P", 0.7635, 0.4245, 0.6168], ["O", 0.2297, 0.3446, 0.5862], ["O", 0.2871, 0.2001, 0.964], ["O", 0.1189, 0.7626, 0.9678], ["O", 0.0457, 0.9928, 0.9643], ["O", 0.7923, 0.6966, 0.59], ["O", 0.8489, 0.7739, 0.6898], ["P", 0.6642, 0.9961, 0.6003], ["O", 0.7508, 0.3845, 0.8346], ["O", 0.5604, 0.0356, 0.9644], ["O", 0.7929, 0.3945, 0.7406], ["O", 0.392, 0.7422, 0.8793], ["O", 0.5909, 0.7708, 0.9677], ["O", 0.2158, 0.9822, 0.8326], ["P", 0.0332, 0.0507, 0.6205], ["O", 0.9097, 0.5581, 0.6062], ["P", 0.9836, 0.0067, 0.7422], ["P", 0.3004, 0.5311, 0.7697], ["O", 0.6537, 0.4025, 0.8776], ["O", 0.6694, 0.7446, 0.7822], ["O", 0.1329, 0.134, 0.9228], ["O", 0.7799, 0.3378, 0.636], ["O", 0.8866, 0.4832, 0.9036], ["O", 0.6661, 0.9762, 0.6298], ["O", 0.6601, 0.2952, 0.9642], ["O", 0.3349, 0.8483, 0.842], ["P", 0.163, 0.6632, 0.9544], ["O", 0.0142, 0.0173, 0.5915], ["O", 0.4361, 0.1629, 0.6383], ["O", 0.7618, 0.9598, 0.9367], ["O", 0.672, 0.4802, 0.9234], ["O", 0.8929, 0.614, 0.7162], ["O", 0.8962, 0.872, 0.7603], ["P", 0.3329, 0.1709, 0.6224], ["O", 0.9581, 0.6221, 0.7625], ["O", 0.7327, 0.2295, 0.8707], ["O", 0.8052, 0.2025, 0.7623], ["O", 0.7077, 0.5617, 0.7513], ["O", 0.5314, 0.5434, 0.5921], ["O", 0.5634, 0.1712, 0.7496], ["Al", 0.8984, 0.1564, 0.7856], ["P", 0.2079, 0.3071, 0.7879], ["P", 0.6667, 0.6195, 0.6088], ["O", 0.4351, 0.6074, 0.7544], ["P", 0.1604, 0.9738, 0.8605], ["O", 0.8684, 0.9749, 0.717], ["P", 0.6447, 0.818, 0.9393], ["P", 0.2139, 0.3387, 0.6155], ["O", 0.0745, 0.4767, 0.5878], ["P", 0.8219, 0.8492, 0.7899], ["Al", 0.0208, 0.0908, 0.8941]]}, "definitions": "The barrier for holes is the channel's valence edge less the insulator's, and that for electrons is the insulator's conduction edge less the channel's. By our own rule, the glass's valence edge passes over one filled level for every 20 anions, which in oxides usually puts it 0.2 to 0.7 eV under the highest, and with nitrogen can put it further. Its conduction edge passes over up to as many empty levels that are spread over fewer than ten atoms.", "run_times": ["r²SCAN and HSE06 on the channel's crystal (4 atoms): 11 s on 16 vCPUs (Intel Xeon).", "melt, quench and vibrations of the glass with PET-MAD, 6 runs (112 atoms): 1,599 to 1,708 s each on 4 vCPUs (AMD EPYC).", "r²SCAN relaxation of the glass in the DFT code, 6 runs (112 atoms): 231 to 1,158 s each on 16 vCPUs (AMD EPYC, Intel Xeon).", "levels of the glass in the DFT code, once with HSE06 and twice with dielectric-dependent PBE0, 6 runs (112 atoms): 265 to 820 s each on 16 vCPUs (AMD EPYC, Intel Xeon).", "melt and quench of the insulator on the channel with PET-MAD, 10 runs (296 atoms): 1,253 to 2,231 s each on 16 vCPUs (AMD EPYC).", "r²SCAN relaxation of the stack in the DFT code, 10 runs (386 atoms): 482 to 1,193 s each on 16 vCPUs (AMD EPYC, Intel Xeon)."]}